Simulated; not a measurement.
{"formula": "Hf4NiRu3", "space_group": "Pmmm", "property": "electric field gradients and quadrupole couplings", "method": {"name": "r²SCAN", "program": "our DFT code", "known_error": "In our tests on 74 crystals, none a known magnet or with a U, 83 quadrupole couplings lay typically 10% from the measured ones, but small ones can be far off, and in four salts with nearly degenerate d orbitals Fe's Mössbauer splittings were mostly 1.6 to 3 times too large."}, "notes": ["The gradients are for atoms at rest. Vzz is the tensor's principal value of largest size. A coupling is the size of eQVzz/h, for the isotope's tabulated quadrupole moment Q (Stone, IAEA, INDC(NDS)-0833, 2021). A site's number counts its element's sites in the structure's order.", "Spin–orbit coupling is left out, which can move the gradients at and beside Hf. In our tests it moved some heavy elements' by next to nothing, and Bi's in Bi₂Se₃ by over half.", "The gradient at Ni is less sure than the known error says. In our repeats of gradients over 0.3 × 10²¹ V/m² that passed our other checks, our DFT code's and VASP's sizes differed by over a quarter at 17 of 48 sites of Ni and 12 of 44 of Ir, against 4% of all others.", "The gradients are those of the magnetic state, whose order, uneven filling of the orbitals or slight distortion can give a site a gradient or an asymmetry that the structure's symmetry forbids. Where it makes a site's atoms differ, the largest is given. An NQR line leaves out the hyperfine field of that order, which would split it.", "The remaining notes are on the crystal's structure and ground state.", "r²SCAN can give a metal moments that are too large, or that the real one lacks, and can choose the wrong order."], "caution": "Some of these results are doubtful; see the notes after them.", "structure": {"cell": {"a": 3.223, "b": 4.549, "c": 9.103}, "sites": [["Hf", "1a", 0, 0, 0], ["Hf", "1c", 0, 0, 0.5], ["Hf", "2r", 0, 0.5, 0.2472], ["Ni", "1f", 0.5, 0.5, 0], ["Ru", "1h", 0.5, 0.5, 0.5], ["Ru", "2s", 0.5, 0, 0.2487]], "relaxed_in": "r²SCAN", "starting_structure": "a calculated one from the Alexandria database"}, "values": {"sites": {"Hf1": {"Vzz_1e21_V_per_m2": 10.2, "asymmetry": 0.77, "Vzz_axis": "along b", "isotope": "177Hf", "quadrupole_coupling_size_MHz": 829, "highest_NQR_line_MHz": 167}, "Hf2": {"Vzz_1e21_V_per_m2": 1.06, "asymmetry": 0.3, "Vzz_axis": "along a", "isotope": "177Hf", "quadrupole_coupling_size_MHz": 86.2, "highest_NQR_line_MHz": 18.3}, "Hf3": {"Vzz_1e21_V_per_m2": 4.68, "asymmetry": 0.88, "Vzz_axis": "along c", "isotope": "177Hf", "quadrupole_coupling_size_MHz": 382, "highest_NQR_line_MHz": 75.0}, "Ni": {"Vzz_1e21_V_per_m2": -2.86, "asymmetry": 0.06, "isotope": "61Ni", "quadrupole_coupling_size_MHz": 11.2, "highest_NQR_line_MHz": 5.61}, "Ru1": {"Vzz_1e21_V_per_m2": 0.94, "asymmetry": 0.0, "isotope": "101Ru", "quadrupole_coupling_size_MHz": 10.4, "highest_NQR_line_MHz": 3.13}, "Ru2": {"Vzz_1e21_V_per_m2": null}}}, "ground_state": {"method": "r²SCAN", "program": "our DFT code", "energy_above_hull_meV_per_atom": 55, "magnetic_order": "antiferromagnetic"}, "notes_on_the_results": {"notes": ["In 10²¹ V/m², Vzz comes out as −0.35 (asymmetry 0.52) at Ru2. That isn't given as a value, since it changes much with the k-points.", "At Hf2, a coarser mesh of k-points changes the gradient by 18%.", "At Ni and Ru1, a coarser mesh of k-points may change the gradient by up to a quarter, or by 0.04 × 10²¹ V/m² where it is small.", "Where the asymmetry is near 1, Vzz's sign and axis say little."]}, "run_times": {"this_property": ["Our DFT code, r²SCAN single point with electric field gradients, 2 runs (16 atoms, spin-polarised): 3.1 min (320 k-points) and 5.3 min (720 k-points) on 16 vCPUs (Intel Xeon)."]}}